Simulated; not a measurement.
{"formula": "BaCa2SnBr8", "space_group": "P2/m", "property": "orbital make-up of the electronic states", "method": {"name": "r²SCAN+rVV10, with Löwdin's projections of the states", "program": "our DFT code", "known_error": "In our tests on 61 crystals, our DFT code and VASP agreed within 0.05 eV on a centre and 1 point on a share nine times in ten, but another choice of orbitals often changes a share by 10 to 60% of itself, and typically moves a centre by 0.1 eV, or by 0.3 for an early metal's d and 0.7 for a metal's p."}, "notes": ["Our DFT code projects the states on free atoms' orbitals, made orthogonal by Löwdin's method, and our own script averages over energy, so counts and shares are approximate.", "A shell's centre is the mean energy of the middle 80% of its filled states, over all its element's atoms, and its marks are the means around their 10% and 90% points. Its count includes its share of the bonds, so a formally empty shell has one too.", "Energies are from the valence-band top, and states are counted down to −17 eV. A shell may have gaps between its marks, so its centre is a mean and needn't be a level. Weight in a distant band can pull a mark far out, and the centre too.", "The shares of the highest filled and the lowest empty state are means over any states that are degenerate with them. Those within 0.3 eV can differ, since a flatter band nearby can outweigh that state.", "The rest of the states lies in shells that aren't named, such as most elements' outer s, or in no orbital, as between the atoms. Most metals' empty p shells aren't projected on, so their neighbours' counts and shares take in part of that weight.", "The empty d shells of Ba and Ca are projected on for the shares, and not for the counts.", "The d shells of Ba and Ca are wide enough to take in part of the neighbours' states, so their weight in the filled states can be too high.", "These states are calculated without spin–orbit coupling, which would split Ba 5p, Br 4p and Sn 5p.", "The remaining notes are on the crystal's structure and ground state.", "The gap of a halide in r²SCAN+rVV10 is typically 25 to 35% too narrow, by our tests.", "With spin–orbit coupling a gap in r²SCAN+rVV10 is usually too narrow, so it needn't be nearer the real one than the gap without."], "structure": {"cell": {"a": 6.751, "b": 8.923, "c": 7.015, "beta": 90.38}, "sites": [["Ba", "1a", 0, 0, 0], ["Ca", "2l", 0.5, 0.2562, 0.5], ["Sn", "1b", 0, 0.5, 0], ["Br", "2m", 0.2662, 0, 0.6273], ["Br", "2n", 0.2567, 0.5, 0.6486], ["Br", "4o", 0.2649, 0.2666, 0.1563]], "relaxed_in": "r²SCAN+rVV10", "starting_structure": "a calculated one from the Alexandria database"}, "values": {"filled_shells": {"Ba 5p": {"electrons_per_atom": 6.0, "centre_eV": -11.99, "lower_mark_eV": -12.6, "upper_mark_eV": -12.0}, "Sn 5s": {"electrons_per_atom": 2.0, "centre_eV": -4.83, "lower_mark_eV": -6.9, "upper_mark_eV": -0.2}, "Sn 5p": {"electrons_per_atom": 1.4, "centre_eV": null, "lower_mark_eV": null, "upper_mark_eV": -2.4}, "Br 4p": {"electrons_per_atom": 5.7, "centre_eV": -2.08, "lower_mark_eV": -3.2, "upper_mark_eV": -1.2}}, "shares_within_0.3_eV_of_the_valence_band_top_percent": {"Br 4p": 67, "Sn 5s": 27, "Ca 3d": 2, "Ba 5d": 1, "the rest": 2}, "shares_within_0.3_eV_of_the_conduction_band_bottom_percent": {"Sn 5p": 61, "Ca 3d": 14, "Br 4p": 11, "the rest": 13}, "shares_of_the_highest_filled_state_percent": {"Br 4p": 71, "Sn 5s": 27, "Ca 3d": 1, "the rest": 1}, "shares_of_the_lowest_empty_state_percent": {"Sn 5p": 65, "Ca 3d": 16, "Br 4p": 8, "the rest": 11}}, "ground_state": {"method": "r²SCAN+rVV10", "program": "our DFT code", "energy_above_hull_meV_per_atom": 63, "magnetic_order": "none"}, "notes_on_the_results": {"notes": ["Part of Sn 5p lies far down, among the s bands, which pull its lower mark down to −14.3 eV, and can pull its centre too, which comes out at −4.33 eV, so neither is given as a value.", "The highest energy at which Ba 5p holds most of the states is −11.91 eV, and the next band begins 5.50 eV above that."]}, "run_times": {"this_property": ["Our DFT code, r²SCAN+rVV10 single point with density of states, 2 runs (12 atoms, 48 k-points, 448-point k-mesh for the density of states): 66 to 68 s each on 16 vCPUs (Intel Xeon).", "Of these, the runs added for the analysis of the shells (methods run: r²SCAN+rVV10) used 18 vCPU-minutes.", "Of these, the runs added for the analysis of the band edges (methods run: r²SCAN+rVV10) used 18 vCPU-minutes.", "A calculation may also rest on runs that weren't added for it."]}}